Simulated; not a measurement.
{"material": "amorphous SiO₂/largely crystalline HfO₂ with an oxide layer of 75% Sc and 25% In", "family": "dipole layers between amorphous silica and largely crystalline hafnia", "design": {"dopant": "Sc", "codopant": "In", "share": 25}, "added_cations_1e14_per_cm2": {"In": 1.81, "Sc": 5.44}, "method": "Learned potentials made this structure. NEP89 quenched the two films, and PET-MAD relaxed them, and then, with every mass set to 25 u, melted the middle of the stack at 5000 K, held it at 3200 K for 4.5 ps, cooled it to 1400 K in 9 ps and then to 100 K, and relaxed it. r²SCAN at 500 eV (PAW, Γ point, dipole correction) then relaxed it for up to 12 steps, towards 0.12 eV/Å. Atoms tagged 0 stayed where the potentials put them, and those tagged 2 moved as one body. The undoped stacks' and crystalline oxides' values were calculated beforehand in the DFT code, with the same PAW files. A threshold shift is the vacuum step of a blank, which is the same stack with a layer of HfO₂, less this stack's.", "check_against_measurements": "This method missed its check: for six elements, differences between mean shifts were 0.32 V off, where 0.25 was allowed and predicting no change gives 0.44. That supports a large change's direction, and not its size. The other quantities are unchecked. No measured shift was compared for In. Measured with Sc alone, in other stacks: −0.05 V for a whole film of its oxide, with fixed charge taken out (Adachi et al., ECS Transactions 11(4), 157, 2007).", "limits": "There is no silicon channel, gate metal or fixed charge, and the layer was put at the interface by hand. The potentials have no explicit long-range electrostatics. PET-MAD's energies favour large dipoles more than r²SCAN's do, so it probably exaggerates differences between layers. The slab's free faces can set its gap. The melt's height is fixed by an assumed volume for each oxide, which the added thickness mostly repeats.", "note": "This is one small glass. Its step scatters from glass to glass by 0.6 to 1.2 V, depending on the layer, so only the mean of many is a prediction. A state's shares are as the DFT code divides it among the atoms, and another division would give other shares.", "zero_of_the_shifts": "The blank only adds HfO₂ to HfO₂, which should shift nothing, yet its vacuum step lies 0.26 ± 0.05 V from that of the stack with no layer, for an unknown cause. So the zero of these shifts is unsure by about that much, and those from the blank were mostly more negative than the measured ones. This layer's mean shift is negative from the blank and positive from the stack with no layer, so the calculation doesn't show which way it moves a threshold.", "threshold_shift_of_all_cells_V": {"mean": -0.006, "standard_error": 0.071, "cells": 124, "mean_from_the_stack_with_no_layer": 0.261}, "r2SCAN": {"vacuum_step_hafnia_less_silica_eV": -2.928, "slab_gap_eV": 3.475, "highest_filled_state_shares": {"O": 0.96, "Si": 0.03, "Hf": 0.0, "In": 0.0, "Sc": 0.01}, "lowest_empty_state_shares": {"O": 0.49, "Si": 0.04, "Hf": 0.13, "In": 0.23, "Sc": 0.11}, "threshold_shift_V": 0.984, "largest_force_left_eV_per_angstrom": 0.112, "dopants": {"In": {"effective_coordination_number": 4.78, "oxygen_bond_angstrom": 2.103, "share_of_its_oxygens_on_Si": 0.75, "share_of_its_oxygens_on_Hf": 0.25}, "Sc": {"effective_coordination_number": 4.45, "oxygen_bond_angstrom": 2.049, "share_of_its_oxygens_on_Si": 0.57, "share_of_its_oxygens_on_Hf": 0.48}}, "Si_O_Si_bridges": 40, "oxygens_on_one_Si": 16, "O_O_bonds": 0}, "structure_from_the_learned_potentials": {"cell_angstrom": [10.5, 10.5, 29.0], "elements": "O O O O O Si Si O Si Si Si Si O O O O O O Si O O O Si O Si Si O Si Si O O O O O O Si O O O O Si O O O O Si Si Si O O O Si Si Si O O O O O O O Si O O O Si O O Si Si O O Hf Hf O Hf Hf O Hf O O O O O Hf O O O O Hf O O Hf Hf Hf Hf Hf O Hf O O Hf Hf O O O O O O O O Hf O O Hf O Hf O O O O O Hf O O Hf O O O O O Hf O O O O Hf O Hf O O O Hf O O O In O O Sc O Sc O Sc Sc O O Sc O O In O O Sc", "tags": "11100010101011010011110001001100010111001110101101010011110111000111000021212112221112111112212111112221211122222222222121111112212221112112122211111111111111111111", "positions_angstrom": [[7.175, 0.634, 9.625], [1.014, 7.919, 9.594], [5.896, 8.574, 15.214], [3.056, 2.138, 5.37], [9.836, 2.84, 7.662], [6.588, 8.017, 8.619], [9.393, 7.303, 13.895], [6.633, 6.939, 7.415], [2.588, 8.221, 9.335], [5.746, 5.693, 6.927], [5.782, 5.361, 12.482], [9.728, 3.36, 6.108], [9.417, 10.098, 10.578], [4.544, 2.982, 14.968], [7.892, 8.933, 8.465], [5.002, 0.565, 11.195], [4.562, 0.267, 6.537], [6.863, 2.815, 7.602], [7.961, 6.831, 11.119], [1.434, 0.046, 11.689], [5.79, 5.96, 14.014], [6.773, 7.502, 10.189], [1.737, 2.535, 6.203], [1.404, 1.349, 7.28], [3.181, 6.99, 6.783], [0.275, 6.483, 9.917], [0.522, 5.616, 8.612], [4.098, 9.515, 7.404], [8.31, 1.865, 12.961], [3.274, 8.283, 10.803], [2.936, 9.624, 8.555], [5.341, 8.984, 8.293], [10.031, 4.957, 6.233], [9.798, 1.579, 12.302], [1.696, 6.51, 6.381], [0.071, 0.673, 11.132], [4.543, 8.594, 12.949], [7.891, 0.667, 13.956], [3.284, 7.019, 8.417], [5.412, 4.876, 8.288], [4.458, 8.964, 14.564], [0.437, 1.626, 9.821], [7.248, 5.518, 11.798], [1.871, 3.975, 6.972], [3.13, 2.101, 12.809], [6.883, 3.196, 6.008], [9.198, 4.239, 14.799], [3.921, 3.277, 13.506], [3.531, 8.483, 6.281], [0.299, 1.369, 18.052], [0.426, 2.668, 5.248], [3.806, 7.444, 12.068], [5.512, 3.273, 8.403], [0.095, 1.511, 8.235], [9.167, 6.583, 10.088], [8.724, 7.557, 12.42], [0.928, 5.703, 11.134], [0.355, 7.801, 14.375], [6.562, 4.777, 5.878], [9.776, 5.579, 13.865], [7.21, 2.035, 11.808], [8.466, 10.24, 9.238], [9.449, 0.382, 8.137], [4.343, 6.039, 6.202], [8.344, 2.953, 5.4], [6.219, 1.446, 10.669], [5.615, 2.765, 9.904], [5.107, 3.901, 12.565], [0.892, 5.282, 7.073], [4.426, 1.811, 6.161], [4.299, 2.592, 7.584], [5.72, 2.302, 5.313], [7.378, 1.786, 23.322], [0.344, 2.788, 19.664], [2.125, 0.642, 23.742], [0.397, 8.026, 19.481], [3.877, 1.793, 23.322], [0.218, 6.672, 17.837], [9.028, 0.257, 18.374], [2.122, 5.896, 23.75], [0.375, 3.046, 21.743], [9.125, 8.336, 23.691], [5.159, 6.006, 16.565], [0.815, 9.168, 17.815], [3.858, 2.863, 19.625], [5.63, 0.642, 23.745], [3.945, 1.528, 17.96], [4.02, 10.498, 14.324], [3.89, 9.484, 18.132], [7.376, 2.781, 19.696], [7.384, 6.666, 17.853], [0.373, 5.571, 21.935], [3.873, 7.046, 23.32], [2.192, 0.262, 18.266], [9.126, 9.704, 22.213], [5.681, 5.332, 18.348], [7.371, 8.021, 19.511], [3.802, 4.366, 18.189], [9.048, 5.39, 18.248], [3.292, 8.166, 15.397], [9.123, 5.894, 23.752], [0.374, 1.789, 23.323], [5.626, 9.707, 22.217], [5.578, 1.692, 19.862], [5.625, 5.898, 23.749], [2.082, 9.418, 20.07], [5.681, 9.423, 20.065], [2.04, 4.194, 20.066], [7.378, 0.321, 21.924], [5.624, 3.084, 23.697], [9.126, 3.081, 23.705], [2.124, 9.71, 22.213], [2.122, 8.337, 23.685], [0.374, 8.297, 21.733], [7.376, 7.043, 23.322], [0.374, 0.324, 21.927], [9.125, 4.453, 22.23], [7.384, 3.044, 21.744], [5.621, 8.338, 23.691], [2.316, 6.936, 19.321], [3.876, 8.298, 21.733], [0.28, 4.099, 18.076], [1.922, 5.296, 18.181], [5.474, 6.947, 19.538], [2.138, 1.673, 19.759], [5.674, 0.269, 18.358], [9.096, 6.878, 19.717], [7.38, 8.293, 21.735], [3.874, 5.57, 21.936], [2.793, 4.428, 13.928], [3.878, 0.324, 21.929], [5.625, 4.458, 22.227], [2.127, 3.084, 23.697], [9.149, 1.657, 19.945], [7.377, 9.384, 18.038], [7.318, 4.14, 18.204], [0.373, 7.045, 23.319], [7.422, 1.411, 18.196], [3.869, 8.237, 19.677], [9.124, 0.637, 23.743], [9.248, 9.379, 19.916], [7.377, 5.57, 21.936], [2.122, 4.457, 22.226], [3.877, 3.046, 21.74], [4.768, 6.262, 11.584], [5.834, 0.465, 16.352], [3.787, 5.995, 15.013], [8.456, 5.092, 15.978], [8.332, 3.315, 13.782], [6.861, 6.693, 15.682], [9.127, 4.21, 20.036], [1.331, 7.846, 16.12], [2.073, 0.759, 16.248], [3.375, 0.266, 12.223], [4.094, 1.329, 15.823], [8.359, 7.866, 14.996], [9.233, 0.202, 16.331], [0.242, 1.486, 15.983], [2.131, 5.984, 16.298], [2.748, 6.869, 13.134], [1.259, 5.449, 13.041], [5.585, 4.186, 20.116], [10.419, 3.309, 15.287], [7.453, 10.04, 15.442]]}, "structure_after_r2SCAN": {"cell_angstrom": [10.5, 10.5, 29.0], "elements": "O O O O O Si Si O Si Si Si Si O O O O O O Si O O O Si O Si Si O Si Si O O O O O O Si O O O O Si O O O O Si Si Si O O O Si Si Si O O O O O O O Si O O O Si O O Si Si O O Hf Hf O Hf Hf O Hf O O O O O Hf O O O O Hf O O Hf Hf Hf Hf Hf O Hf O O Hf Hf O O O O O O O O Hf O O Hf O Hf O O O O O Hf O O Hf O O O O O Hf O O O O Hf O Hf O O O Hf O O O In O O Sc O Sc O Sc Sc O O Sc O O In O O Sc", "tags": "11100010101011010011110001001100010111001110101101010011110111000111000021212112221112111112212111112221211122222222222121111112212221112112122211111111111111111111", "positions_angstrom": [[7.123, 0.636, 9.561], [0.949, 7.978, 9.474], [5.799, 8.526, 15.15], [3.056, 2.138, 5.37], [9.836, 2.84, 7.662], [6.588, 8.017, 8.619], [9.281, 7.242, 13.803], [6.633, 6.939, 7.415], [2.542, 8.223, 9.291], [5.746, 5.693, 6.927], [5.71, 5.309, 12.341], [9.728, 3.36, 6.108], [9.336, 10.126, 10.584], [4.42, 3.019, 14.861], [7.892, 8.933, 8.465], [4.955, 0.508, 11.141], [4.562, 0.267, 6.537], [6.863, 2.815, 7.602], [7.89, 6.781, 11.044], [1.318, 0.001, 11.725], [5.742, 5.915, 13.871], [6.712, 7.512, 10.179], [1.737, 2.535, 6.203], [1.404, 1.349, 7.28], [3.181, 6.99, 6.783], [0.219, 6.551, 9.85], [0.522, 5.616, 8.612], [4.098, 9.515, 7.404], [8.219, 1.824, 12.914], [3.166, 8.286, 10.788], [2.936, 9.624, 8.555], [5.341, 8.984, 8.293], [10.031, 4.957, 6.233], [9.728, 1.596, 12.297], [1.696, 6.51, 6.381], [-0.001, 0.679, 11.13], [4.542, 8.514, 12.88], [7.819, 0.595, 13.876], [3.284, 7.019, 8.417], [5.412, 4.876, 8.288], [4.371, 8.913, 14.472], [0.418, 1.619, 9.831], [7.182, 5.432, 11.658], [1.871, 3.975, 6.972], [3.055, 2.028, 12.743], [6.883, 3.196, 6.008], [9.077, 4.2, 14.72], [3.797, 3.263, 13.383], [3.531, 8.483, 6.281], [0.148, 1.379, 17.879], [0.426, 2.668, 5.248], [3.771, 7.407, 11.985], [5.512, 3.273, 8.403], [0.095, 1.511, 8.235], [9.108, 6.602, 10.016], [8.579, 7.517, 12.364], [0.886, 5.877, 11.119], [0.3, 7.66, 14.195], [6.562, 4.777, 5.878], [9.605, 5.517, 13.76], [7.128, 1.997, 11.769], [8.434, 10.257, 9.214], [9.449, 0.382, 8.137], [4.343, 6.039, 6.202], [8.344, 2.953, 5.4], [6.158, 1.41, 10.615], [5.567, 2.751, 9.898], [4.977, 3.879, 12.441], [0.892, 5.282, 7.073], [4.426, 1.811, 6.161], [4.299, 2.592, 7.584], [5.72, 2.302, 5.313], [7.213, 1.787, 23.149], [0.189, 2.794, 19.488], [1.96, 0.644, 23.568], [0.248, 8.035, 19.308], [3.713, 1.794, 23.148], [0.082, 6.67, 17.687], [8.876, 0.271, 18.232], [1.958, 5.897, 23.576], [0.21, 3.047, 21.57], [8.96, 8.337, 23.518], [5.04, 5.985, 16.402], [0.691, 9.158, 17.647], [3.698, 2.87, 19.449], [5.465, 0.643, 23.572], [3.779, 1.542, 17.787], [3.93, 10.439, 14.197], [3.728, 9.494, 17.965], [7.216, 2.794, 19.521], [7.223, 6.671, 17.707], [0.208, 5.572, 21.761], [3.708, 7.047, 23.146], [2.035, 0.274, 18.095], [8.961, 9.705, 22.039], [5.527, 5.336, 18.186], [7.208, 8.024, 19.332], [3.647, 4.379, 18.033], [8.898, 5.394, 18.078], [3.191, 8.143, 15.298], [8.958, 5.895, 23.579], [0.21, 1.79, 23.149], [5.462, 9.708, 22.043], [5.413, 1.707, 19.694], [5.46, 5.899, 23.575], [1.922, 9.437, 19.905], [5.516, 9.438, 19.898], [1.878, 4.204, 19.902], [7.213, 0.322, 21.751], [5.46, 3.086, 23.523], [8.961, 3.082, 23.531], [1.96, 9.711, 22.04], [1.957, 8.338, 23.512], [0.21, 8.298, 21.559], [7.211, 7.044, 23.148], [0.21, 0.325, 21.753], [8.96, 4.454, 22.056], [7.22, 3.045, 21.57], [5.457, 8.34, 23.518], [2.167, 6.948, 19.16], [3.711, 8.299, 21.56], [0.125, 4.111, 17.922], [1.766, 5.302, 18.024], [5.301, 6.967, 19.352], [1.981, 1.687, 19.596], [5.51, 0.284, 18.191], [8.94, 6.898, 19.545], [7.215, 8.294, 21.562], [3.709, 5.572, 21.763], [2.631, 4.375, 13.796], [3.714, 0.325, 21.756], [5.46, 4.46, 22.053], [1.962, 3.085, 23.523], [8.998, 1.672, 19.79], [7.224, 9.395, 17.874], [7.154, 4.145, 18.038], [0.209, 7.046, 23.145], [7.267, 1.418, 18.041], [3.71, 8.252, 19.508], [8.959, 0.638, 23.569], [9.098, 9.393, 19.757], [7.212, 5.571, 21.762], [1.958, 4.458, 22.052], [3.712, 3.047, 21.566], [4.708, 6.231, 11.448], [5.681, 0.459, 16.205], [3.689, 5.914, 14.867], [8.358, 5.074, 15.897], [8.174, 3.25, 13.773], [6.75, 6.666, 15.531], [8.96, 4.221, 19.871], [1.248, 7.836, 15.972], [1.923, 0.729, 16.075], [3.296, 0.204, 12.12], [3.946, 1.326, 15.642], [8.311, 7.836, 14.941], [9.104, 0.151, 16.218], [0.092, 1.419, 15.773], [2.013, 5.967, 16.153], [2.743, 6.821, 13.077], [1.134, 5.532, 13.012], [5.428, 4.197, 19.953], [10.316, 3.294, 15.202], [7.328, 9.994, 15.359]]}, "run_times": ["melt and quench of 2 cells with the learned potential PET-MAD, 64 runs (164 atoms): 2,433 to 5,319 s each on 4 vCPUs (AMD EPYC, Intel Xeon).", "r²SCAN relaxation, 126 runs (164 atoms): 102 to 1,076 s each on 16 vCPUs (AMD EPYC, Intel Xeon).", "HSE06 single point, 4 runs (164 atoms): 652 to 1,494 s each on 16 vCPUs (AMD EPYC, Intel Xeon)."]}